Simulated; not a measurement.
{"molecule": "GaHBr2", "what": "The cross section and rate for the ionisation of dibromohydridogallium by electrons, with its polarisability, in the gas", "formula": "HBr2Ga", "about": "Each species is calculated as one molecule in vacuum, in its lowest form found. Molecules are chosen to fill series, and some have never been made.", "series": ["The ions of MHBr2, in the gas", "The ions of GaBr2X, in the gas", "The ions of GaHX2, in the gas", "The ions of GaH₃₋ₙBrₙ, in the gas", "The ions of GaHBrₙ, in the gas"], "method": {"structure": "The lowest form found of the neutral, a singlet, from starts that the learned potential OrbMol-v2 proposed. It was relaxed in ωB97X-D3(BJ), in PySCF.", "cross_section": "The binary-encounter-Bethe (BEB) model of Kim and Rudd (Phys. Rev. A 50, 3954), a formula with no fitted constant, on the binding and kinetic energies of Hartree–Fock orbitals from PySCF 2.15.1. Those are in def2-TZVP. The level with the largest share (94%) of the orbital that ωB97X-D3(BJ)'s ion lacks is moved to ωB97M-V's vertical ionisation energy, as is any that lies above that, and the others keep Hartree–Fock's energies, which are often too deep. The rates depend strongly on those levels, so they're rougher than the peak. It's the total over all the ions that a collision gives, but leaves out excitation followed by autoionisation. Orbitals of like energies are listed together. Atoms beyond Ne have that basis uncontracted, and SBKJC core potentials, after Huo and Kim (Chem. Phys. Lett. 319, 576). Ionisation from those cores is left out.", "on_G₀W₀'s_levels": "The same sum, on ωB97X-D3(BJ)'s orbitals in that basis, with their binding energies from PySCF's G₀W₀ (density-fitted, by analytic continuation), and with no level moved. Each estimates a band of the photoelectron spectrum, without spin–orbit coupling, though beyond about 20 eV a real band often breaks up into satellites. Levels that DFT puts deeper than 40 eV only keep DFT's energies, and are marked so. A level's make-up is Löwdin's, in the free atoms' orbitals.", "dipole_and_polarisability": "ωB97M-V without its VV10 term, in PySCF, with all electrons in x2c-TZVPPall and diffuse functions. The polarisability is the electronic part alone, from the dipole in small static fields."}, "checks_against_measurements": ["On 13 measured peak cross sections of main-group molecules (etchants, CO2 and halides of Si, Ga, Ge and Sn), BEB on Hartree–Fock's levels is off by a mean of 1.54 Å² (20.6%), and it misses the limits that were set beforehand (20% in values, 50% in their differences, and 85% of those with the right sign). Its mean signed error is -9.8%, and its largest is 3.71 Å². Its differences between related molecules are 38% off, and 10 of the 11 that are clearly not zero have the right sign. On those 13, BEB on G₀W₀'s levels is off by 22.7%, and misses the limits too. On 7 more (alcohols, oxides of nitrogen and C2H2), which are too few to judge, the two are off by 12.5% and 20.6%, or 16.1% and 19.5% with a rough value for SiMe4.", "The rates, and the cross sections away from the peak, aren't checked.", "On 240 measured photoelectron bands up to 20 eV, of 50 small closed-shell molecules with no metal (matched in order), G₀W₀ is off by a mean of 0.24 eV (1.6%) and at most 1.0 eV, which passes the limit of 3% that was set beforehand. On 58 measured first bands of closed shells, many with heavy atoms, G₀W₀ is off by a mean of 0.15 eV (1.3%) and at most 0.5 eV, which passes the limit of 3% that was set beforehand. Radicals' aren't checked.", "On 16 measured polarisabilities (of hydrides, halides, three metallocenes and OsO4), ωB97M-V is off by a mean of 0.31 Å³ (3.6%), which passes the limit of 6% that was set beforehand, as do its trends. It had no case like this one, so this counts as unchecked."], "vertical_ionisation_energy_eV": {"ωB97M-V": 10.68, "PBE0-D3(BJ)": 10.39, "r²SCAN-D4": 10.27, "B2GP-PLYP-D3(BJ)": 10.59, "CCSD(T)": 10.74}, "Hartree–Fock_orbitals_[binding_eV,kinetic_eV,electrons]": [[11.3, 20.0, 2, "moved to the ionisation energy"], [11.5, 18.9, 2], [11.5, 22.1, 2], [12.1, 17.1, 2], [12.9, 21.6, 2], [13.3, 18.5, 2], [16.7, 18.6, 2], [27.8, 22.5, 2], [28.2, 18.9, 2], [33.8, 348.9, 10], [125.0, 166.8, 6], [181.0, 88.6, 2]], "BEB_cross_section_Å²": {"12 eV": 0.304, "15 eV": 2.1, "20 eV": 4.97, "30 eV": 8.32, "50 eV": 10.7, "70 eV": 10.9, "100 eV": 10.3, "200 eV": 7.92, "500 eV": 4.65, "1000 eV": 2.86}, "its_peak": {"eV": 64, "Å²": 10.9}, "BEB_rate_coefficient_for_Maxwellian_electrons_m³_per_s": {"kT = 2 eV": {"value": 2.8e-16, "with_the_methods'_highest_and_lowest_ionisation_energies": [2.7e-16, 3.1e-16]}, "kT = 3 eV": {"value": 2.5e-15, "with_the_methods'_highest_and_lowest_ionisation_energies": [2.5e-15, 2.7e-15]}, "kT = 5 eV": {"value": 1.7e-14, "with_the_methods'_highest_and_lowest_ionisation_energies": [1.7e-14, 1.8e-14]}, "kT = 10 eV": {"value": 8.5e-14, "with_the_methods'_highest_and_lowest_ionisation_energies": [8.4e-14, 8.7e-14]}}, "on_G₀W₀'s_levels": {"G₀W₀_levels_[binding_eV,kinetic_eV,electrons,make-up]": [[10.8, 20.7, 2, "99% Br 4p"], [11.0, 19.8, 2, "99% Br 4p"], [11.0, 24.1, 2, "85% Br 4p"], [11.6, 17.5, 2, "87% Br 4p"], [12.4, 22.9, 2, "85% Br 4p"], [12.7, 19.2, 2, "49% Br 4p, 23% H 1s"], [15.9, 20.3, 2, "39% Ga 4s, 31% Br 4p"], [24.0, 58.7, 2, "77% Br 4s"], [24.5, 50.8, 2, "76% Br 4s"], [27.8, 313.5, 4, "90% Ga 3d"], [27.8, 352.1, 6, "99% Ga 3d"], [106.9, 165.6, 6, "100% Ga 3p", "DFT's"], [157.8, 87.9, 2, "99% Ga 3s", "DFT's"]], "BEB_cross_section_Å²": {"12 eV": 0.464, "15 eV": 2.47, "20 eV": 5.49, "30 eV": 9.0, "50 eV": 11.4, "70 eV": 11.6, "100 eV": 11.0, "200 eV": 8.48, "500 eV": 5.03, "1000 eV": 3.11}, "its_peak": {"eV": 64, "Å²": 11.6}, "BEB_rate_coefficient_for_Maxwellian_electrons_m³_per_s": {"kT = 2 eV": 3.4e-16, "kT = 3 eV": 2.9e-15, "kT = 5 eV": 1.9e-14, "kT = 10 eV": 9.2e-14}, "agreement": "Its first level, at 10.81 eV, is within 1% of ωB97M-V's vertical ionisation energy without its spin–orbit shift. Its peak is 6% above that on Hartree–Fock's levels, and its rate at kT = 3 eV is 16% above theirs."}, "in_ωB97M-V": {"dipole_moment_D": 1.5, "mean_polarisability_Å³": 10.8}, "atoms_in_ωB97X-D3(BJ)_Å": "Ga 0.000 0.000 0.000; H 0.413 -0.941 -1.152; Br -0.062 2.250 -0.243; Br -0.584 -0.778 2.044", "run_times": ["ωB97X-D3(BJ) relaxations of a neutral species, with its vibrations, and its single points in four functionals and with spin–orbit coupling, and its ions at that structure, its Hartree–Fock orbitals and its dipole in small fields, in PySCF (4 atoms): 310 s on 4 vCPUs (AMD EPYC).", "ωB97X-D3(BJ) single points of a neutral and its cation, with the neutral's Hartree–Fock orbitals and G0W0 levels, in PySCF (4 atoms): 67 s on 4 vCPUs (AMD EPYC)."]}